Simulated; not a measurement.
{"material": "amorphous In₃₀Si₂₈Ga₂₂Zn₂₀ oxide", "family": "amorphous oxide semiconductors", "design": {"base": "Zn", "second": "Ga", "second_percent": 22, "third": "Si", "third_percent": 28, "fourth": "In", "fourth_percent": 30}, "nominal_atomic_percent": {"Ga": 8.66, "In": 11.81, "O": 60.63, "Si": 11.02, "Zn": 7.87}, "method": "One cell of this glass, which learned potentials quenched from the melt and DFT then relaxed. One cell's values scatter about the glass's. Springs kept the hot anions from pairing. So fast a quench leaves more disorder than a real glass has, and the composition may really crystallise or unmix. VASP then calculated the cells in r²SCAN+rVV10 at one k-point, without spin. A cell counts as relaxed if no force is over 0.15 eV/Å. A learned potential proposes how the ions follow a strain or a field, and directions in which it slides are pinned. That can leave one cell's modulus a fifth too high. The moduli are Voigt's averages, an upper bound. Neighbours are counted within 1.32 times the cation's usual distance to its three nearest anions, and their means are over the cations. The mean bond length averages each kind of bond's median. The formation energy is from the elements' crystals and molecules, whose runs had their own cutoff and k-meshes, with no correction. The electrons' responses are plain r²SCAN's. The spectrum is of independent electrons on a finer mesh, with the empty bands raised by HSE06's shift. Tauc's line is fitted where α is 30,000 to 200,000 per cm, and no gap is given where it ends well below the cells' lowest transitions. The index is at 633 nm, from ε∞ in a finite field, with that spectrum's dispersion.", "check_against_measurements": {"summary": "Against measurements on dense films and bulk glasses of oxides and oxynitrides, this method's mean error, and its root-mean-square error in a change, were: density 1% low and 5% (45 cases); Young's modulus 18% low and 21% (29 cases); index 1% high and 3% (34 cases); dielectric constant κ 3% low and 37% (76 cases); Tauc gap 13% low and 23% (31 cases, and 1 with no value). Over amorphous materials of all sorts, they were 1% high and 2% for 50 bond lengths, and 1% high and 13% for 53 coordination numbers. No formation energy or thermal conductivity was compared.", "properties": {"density": {"bar": "met", "least_change_taken_as_resolved": "12%"}, "Young's modulus": {"bar": "missed, with an error in a change of 21% (23% among films), against a bar of 11% and 64% for predicting no change", "least_change_taken_as_resolved": "26%"}, "refractive index": {"bar": "missed, with an error in a change of 4.1% among films, against a bar of 3.5% and 19% for predicting no change", "least_change_taken_as_resolved": "7%"}, "dielectric constant κ": {"bar": "missed, with an error in a change of 37% (45% among films), against a bar of 15% and 90% for predicting no change", "least_change_taken_as_resolved": "57%"}, "mean bond length": {"bar": "missed, with an error in a change of 2.7% among films, against a bar of 2% and 22% for predicting no change", "least_change_taken_as_resolved": "4%"}, "mean coordination number": {"bar": "missed, with an error in a change of 13% (15% among films), against a bar of 10% and 69% for predicting no change", "least_change_taken_as_resolved": "17%"}}}, "atoms_in_the_cell": {"Ga": 9, "In": 11, "O": 60, "Si": 11, "Zn": 8}, "density_g_per_cm3": 4.933, "youngs_modulus_gpa": 86.694, "mean_coordination": 4.692, "mean_bond_length_angstrom": 1.946, "formation_energy_ev_per_atom": -2.171, "bulk_modulus_gpa": 75.369, "shear_modulus_gpa": 33.132, "failures": [], "structure_from_the_learned_potential": {"cubic_cell_side_angstrom": 10.785, "positions_angstrom": {"Ga": [[1.237, 2.545, 7.356], [0.681, 8.4, 8.628], [8.801, 1.823, 6.544], [0.886, 5.286, 8.537], [6.43, 6.418, 4.602], [8.204, 3.959, 4.677], [0.761, 5.425, 5.357], [0.816, 0.094, 6.136], [2.575, 10.591, 8.98]], "In": [[6.952, 0.701, 9.528], [3.949, 6.038, 6.798], [1.459, 2.238, 0.223], [4.595, 4.312, 2.625], [4.788, 1.242, 1.691], [6.049, 1.419, 5.033], [9.434, 3.429, 9.577], [1.857, 8.114, 5.807], [9.527, 6.764, 3.043], [4.725, 3.786, 9.956], [5.175, 9.095, 7.504]], "O": [[6.093, 8.211, 4.597], [3.512, 2.371, 0.37], [5.679, 7.154, 10.43], [8.212, 6.767, 1.5], [5.59, 8.585, 1.897], [5.072, 0.24, 6.735], [8.819, 8.565, 4.026], [1.586, 9.747, 7.562], [3.795, 9.101, 3.664], [5.779, 5.859, 2.978], [8.45, 7.952, 6.671], [1.435, 4.701, 1.191], [8.013, 3.29, 2.934], [0.784, 4.353, 6.849], [2.922, 1.455, 8.036], [7.253, 3.101, 6.052], [3.726, 8.079, 6.539], [5.655, 0.102, 0.247], [2.563, 7.147, 1.222], [9.661, 2.878, 5.14], [5.034, 2.405, 3.43], [2.217, 5.768, 9.692], [1.29, 8.623, 10.293], [4.088, 4.367, 8.026], [0.71, 2.6, 2.415], [1.675, 9.449, 2.025], [0.86, 3.252, 9.105], [8.218, 5.771, 4.538], [0.23, 4.987, 3.603], [10.548, 1.226, 7.342], [9.763, 9.108, 8.661], [10.129, 1.963, 0.257], [7.946, 0.604, 5.409], [5.748, 7.096, 7.805], [10.751, 7.406, 1.468], [4.437, 2.509, 6.047], [3.986, 5.08, 0.715], [10.618, 7.161, 5.111], [7.657, 1.8, 0.836], [10.235, 9.678, 5.954], [6.068, 10.6, 3.485], [2.699, 3.935, 3.464], [5.462, 2.066, 8.618], [1.216, 0.457, 9.962], [7.959, 7.238, 9.164], [2.412, 6.156, 5.283], [4.06, 9.607, 9.237], [1.631, 1.723, 5.676], [10.016, 5.407, 9.331], [1.642, 9.892, 4.659], [3.026, 0.735, 2.958], [0.985, 6.981, 7.584], [9.306, 0.503, 2.443], [8.381, 1.974, 8.461], [5.943, 3.521, 1.084], [6.52, 4.908, 9.09], [8.764, 10.631, 10.518], [7.14, 9.657, 8.321], [5.542, 5.291, 5.692], [8.472, 4.26, 0.447]], "Si": [[2.537, 5.723, 0.457], [9.044, 0.92, 0.895], [1.272, 4.085, 2.701], [1.304, 8.188, 1.057], [9.495, 8.36, 5.488], [6.437, 6.534, 9.146], [2.522, 10.021, 3.284], [7.531, 3.36, 1.376], [4.425, 1.606, 7.406], [8.325, 8.522, 8.202], [5.403, 9.07, 3.414]], "Zn": [[3.091, 2.186, 4.445], [9.956, 2.068, 3.434], [5.042, 9.028, 0.059], [8.107, 10.331, 3.751], [5.986, 4.098, 7.204], [6.337, 6.837, 1.446], [9.198, 6.307, 0.002], [10.21, 0.274, 9.152]]}}, "structure_relaxed_by_dft": {"cubic_cell_side_angstrom": 10.742, "positions_angstrom": {"Ga": [[1.255, 2.522, 7.338], [0.704, 8.327, 8.547], [8.769, 1.803, 6.542], [0.913, 5.239, 8.508], [6.414, 6.417, 4.63], [8.188, 3.957, 4.691], [0.76, 5.414, 5.336], [0.794, 0.094, 6.101], [2.572, 10.503, 8.94]], "In": [[6.911, 0.693, 9.489], [3.906, 5.995, 6.782], [1.46, 2.219, 0.237], [4.581, 4.328, 2.669], [4.79, 1.25, 1.695], [6.026, 1.446, 5.017], [9.392, 3.423, 9.543], [1.886, 8.086, 5.713], [9.489, 6.735, 3.006], [4.704, 3.778, 9.943], [5.195, 9.049, 7.411]], "O": [[6.039, 8.219, 4.637], [3.511, 2.362, 0.371], [5.616, 7.106, 10.378], [8.172, 6.736, 1.48], [5.578, 8.553, 1.902], [5.04, 0.25, 6.69], [8.748, 8.51, 3.992], [1.581, 9.695, 7.49], [3.744, 9.061, 3.64], [5.768, 5.874, 2.994], [8.43, 7.877, 6.647], [1.416, 4.69, 1.178], [7.976, 3.254, 2.963], [0.807, 4.317, 6.811], [2.891, 1.44, 8.004], [7.231, 3.087, 6.056], [3.709, 8.035, 6.519], [5.613, 0.101, 0.242], [2.538, 7.133, 1.265], [9.647, 2.867, 5.152], [5.009, 2.415, 3.429], [2.221, 5.8, 9.666], [1.351, 8.59, 10.202], [4.04, 4.344, 8.023], [0.696, 2.579, 2.4], [1.635, 9.447, 1.976], [0.874, 3.252, 9.095], [8.205, 5.773, 4.545], [0.196, 4.979, 3.574], [10.512, 1.219, 7.35], [9.748, 9.047, 8.625], [10.086, 1.923, 0.239], [7.899, 0.6, 5.391], [5.751, 7.045, 7.746], [10.681, 7.395, 1.386], [4.402, 2.525, 6.029], [3.975, 5.073, 0.753], [10.604, 7.17, 5.07], [7.622, 1.781, 0.856], [10.119, 9.693, 5.904], [6.014, 10.581, 3.469], [2.669, 3.925, 3.456], [5.433, 2.066, 8.586], [1.233, 0.437, 9.944], [7.922, 7.216, 9.158], [2.43, 6.116, 5.203], [4.08, 9.538, 9.163], [1.614, 1.713, 5.636], [9.97, 5.403, 9.254], [1.588, 9.863, 4.601], [3.011, 0.749, 2.921], [1.024, 6.91, 7.498], [9.282, 0.478, 2.45], [8.325, 1.971, 8.445], [5.928, 3.528, 1.101], [6.509, 4.865, 9.073], [8.708, 10.547, 10.488], [7.133, 9.625, 8.256], [5.501, 5.246, 5.666], [8.491, 4.232, 0.491]], "Si": [[2.532, 5.718, 0.476], [9.005, 0.888, 0.9], [1.246, 4.069, 2.687], [1.297, 8.176, 1.015], [9.445, 8.333, 5.451], [6.41, 6.495, 9.108], [2.485, 10.001, 3.24], [7.513, 3.345, 1.398], [4.392, 1.611, 7.378], [8.304, 8.475, 8.169], [5.361, 9.046, 3.414]], "Zn": [[3.069, 2.183, 4.428], [9.917, 2.041, 3.449], [5.028, 8.983, 0.052], [8.059, 10.29, 3.736], [5.959, 4.07, 7.198], [6.303, 6.792, 1.423], [9.208, 6.317, 10.737], [10.184, 0.248, 9.14]]}}, "run_times": ["melt and quench on the learned potential PET-MAD-S 1.6 (with VASP's single points, to correct its pressure), 6 runs (97 to 104 atoms): 2,136 to 4,753 s each on 16 vCPUs (AMD EPYC, Intel Xeon).", "r²SCAN+rVV10 relaxation in VASP, 6 runs (97 to 104 atoms): 894 to 3,246 s each on 16 vCPUs (AMD EPYC, Intel Xeon).", "r²SCAN response to a field in VASP, 4 runs (97 to 99 atoms): 988 to 3,416 s each on 16 vCPUs (AMD EPYC, Intel Xeon).", "r²SCAN+rVV10 force constants in VASP, 4 runs (97 to 99 atoms): 1,271 to 2,488 s each on 16 vCPUs (AMD EPYC, Intel Xeon).", "r²SCAN+rVV10 elastic constants in VASP, 6 runs (97 to 104 atoms): 2,048 to 3,953 s each on 16 vCPUs (AMD EPYC, Intel Xeon).", "HSE06 levels in VASP, 4 runs (97 to 99 atoms): 315 to 805 s each on 16 vCPUs (AMD EPYC, Intel Xeon).", "r²SCAN optical spectrum in VASP, 4 runs (97 to 99 atoms): 1,368 to 2,299 s each on 16 vCPUs (AMD EPYC, Intel Xeon)."]}